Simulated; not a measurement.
{"formula": "Hg3SiSe2F6", "space_group": "P-3m1", "property": "refractive index and optical absorption", "method": {"name": "r²SCAN+rVV10 by independent particles, moved to HSE06's gap, without excitons, local fields, phonons or spin–orbit coupling", "program": "dft", "known_error": "In our tests on 54 crystals with direct gaps over 1.2 eV, it missed the refractive index measured below the gap by 3% on average, while Abbe numbers were about a quarter too high, and absorption near the edge was often only half the measured."}, "notes": ["Local fields would lower the index and the absorption most for light polarised perpendicular to its layers. In our tests on four layered semiconductors, that index less the one within the layers was 0.2 to 0.6 too high, so a large birefringence may be half the real one, and a small one many times too small or of the wrong sign. If p, d or f levels of Hg form a band edge, spin–orbit coupling mixes them, which can brighten a weak or forbidden transition, though not one that parity forbids.", "The onsets share the error of HSE06's gap. In our tests on 150 semiconductors to which it gave 1 to 4 eV, HSE06 missed the measured gap by 0.3 eV on average, and was up to about 1 eV too narrow in ionic ones.", "The remaining notes are on the crystal's structure and ground state.", "The gap of a halide in r²SCAN+rVV10 is typically 25 to 35% too narrow, by our tests."], "structure": {"cell": {"a": 7.387, "c": 4.465}, "sites": [["Hg", "3e", 0.5, 0, 0], ["Si", "1b", 0, 0, 0.5], ["Se", "2d", "1/3", "2/3", 0.282], ["F", "6i", 0.109, 0.891, 0.2837]], "relaxed_in": "r²SCAN+rVV10", "starting_structure": "a calculated one, made by putting other elements into a structure from the Materials Project or the Crystallography Open Database and relaxing it with the learned potential PET-OMat"}, "values": {"refractive_index_at_long_wavelengths": 2.11, "electronic_permittivity": 4.43, "refractive_index_at_589_nm": 2.2, "refractive_index_at_589_nm_by_polarisation": {"across c": 2.23, "along c": 2.12}, "birefringence_at_long_wavelengths": 0.103, "birefringence_at_589_nm": 0.116, "abbe_number": 17, "onset_of_direct_absorption_at_1_per_μm_eV": 4.26, "onset_above_band_gap_eV": 0.38, "onset_of_direct_absorption_at_10_per_μm_eV": 4.37, "direct_absorption_at_589_nm_per_μm": 0, "efficiency_of_an_ideal_solar_cell_0.5_μm_thick_by_direct_absorption_percent": 0.0}, "ground_state": {"method": "r²SCAN+rVV10", "program": "dft", "energy_above_hull_meV_per_atom": 84, "magnetic_order": "none"}, "notes_on_the_results": {"notes": ["Every transition is moved up by 0.85 eV, which makes the least direct gap 4.26 eV, as in HSE06. The band gap in HSE06 is 3.88 eV, and without phonons nothing is absorbed between the two.", "The transition across r²SCAN+rVV10's least direct gap, at Γ, is forbidden or nearly so: its Kane energy 2|p|²/m is under 0.01 eV. The first transition at that point whose mean Kane energy is 1 eV or more lies 0.08 eV higher.", "Up to 11 eV, the mean ε₂, smoothed by 0.1 eV, has peaks of 11 at 5.4 eV and 3.4 at 8.2 eV.", "The remaining notes are on the crystal's structure and ground state.", "The crystal lies 84 meV per atom above another structure of this formula, one from our own calculations in space group P-3m1 too but with its atoms arranged differently."]}, "run_times": {"this_property": ["HSE06 single point with band energies (12 atoms, 36 k-points, bands at 5 k-points): 37 s on 16 vCPUs (Intel Xeon).", "r²SCAN+rVV10 single point with independent-particle optics (12 atoms, 112 k-points, 112 bands, k·p interpolation between the k-points): 40 s on 4 vCPUs (Intel Xeon).", "r²SCAN+rVV10 single point with independent-particle optics (12 atoms, 112 k-points, 1 k-point for the optics, 22 empty bands): 18 s on 4 vCPUs (AMD EPYC).", "Together these used 14 vCPU-minutes."]}}